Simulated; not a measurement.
{"material": "Hf0.5Zr0.5O2 with La on 6.25% of the cation sites, Si on 3.12% of the cation sites and compensating vacancies on 1.56% of the O sites, stress-free", "wanted": "its permittivity, stiffness and piezoelectric constants", "series": ["Hf0.5Zr0.5O2 with 2 X on cation sites, 1 Si on cation sites and 1 anion vacancy, in a cell of 32 formula units, stress-free: the element X changes", "Fluorite oxides with 2 La on cation sites, 1 Si on cation sites and 1 anion vacancy, in a cell of 32 formula units, stress-free: the host changes", "Hf0.5Zr0.5O2 with 2 La on cation sites, 1 X on cation sites and 1 anion vacancy, in a cell of 32 formula units, stress-free: the element X changes", "Hf0.5Zr0.5O2 with 2n La on cation sites, n Si on cation sites and n anion vacancies, in a cell of 32 formula units, stress-free: the number n changes"], "method": "Plane-wave PAW DFT in our DFT code, at 0 K, in a neutral periodic cell of 32 formula units, Zr15Hf14La2SiO63, with a smooth cutoff centred at 570 eV (510 in HSE06). Structures were searched with the learned potential PET-MAD, and relaxed on the forces of r²SCAN+rVV10. The cations are in one fixed quasi-random arrangement. Vacancies and guest anions are on the lowest sites that a search of each stress-free phase found. The search for the tetragonal phase leans against forms in which Hf and Zr lose their eighth bond, so such a form can lie lower. The cell's edges are relaxed and its angles held, but for the monoclinic one. Values in r²SCAN, PBEsol, LDA and HSE06 are each relaxed again in that functional, on its own lattice. Gaps are between the last filled and the first empty level on four k-points that include Γ, after a search for lower electronic states. Optical permittivities and Born charges are by perturbation theory, on k-points that our DFT code refines. The ions' harmonic response, the stiffness and the Berry phases are by finite differences on the k-point (¼, ¼, ¼), and in HSE06 on those four points.", "definitions": "Permittivities are relative and at fixed strain, stiffnesses are at fixed field, and piezoelectric constants are the proper ones. All are those of one domain, with no part from moving walls, hopping defects or a change of phase. Axes 1, 2 and 3 are x, y and z, which lie along or near each cell's a, b and c. In the polar phase a is the long axis, and c points along the polarisation as counted from the fluorite structure. The tetragonal phase has a cell like the fluorite's, and its fourfold axis is that of its largest shift, which is usually a. d33f is along c, with the plane across it clamped. A mean is a third of the trace. The effective polar frequency is that at which one vibration with all the Born charges' strength would give the ions' part of the permittivity. The shifts are means along axis 3, for a field or a strain along it, and linearity is tested only there. Coordinations are Hoppe's effective ones.", "known_errors": ["Mean errors of r²SCAN+rVV10 against measurements at room temperature, with marks that were set beforehand: monoclinic and polar fluorites' static permittivity, 17% on 4 values (mark 25%); bulk yttria-stabilised zirconia's static permittivity, 21% on 4 values (mark 20%) and 44% on 1 change with doping, which misses; doped tetragonal and cubic films' static permittivity, 41% on 6 values (mark 25%), which misses; yttria-stabilised zirconia's optical permittivity, 9% on 1 value (mark 10%).", "For HfO2 and its alloys alone, the sizes were off by these amounts: static permittivity −31 to +145% (8 values).", "For ZrO2 and its alloys alone, the sizes were off by these amounts: static permittivity −11 to +27% (6 values); optical permittivity +9% (1 value).", "Laboratories differ by up to about half on these permittivities. Stiffnesses, piezoelectric constants, strained films and uncompensated vacancies weren't checked against measurements.", "Against denser k-meshes, in one or two doped cells, the semilocal permittivities, stiffnesses and e33 moved by 0.2% at most, and the shears' e by under 2%, but the one k-point splits tetragonal HfO2's two equal principal values by up to 6%.", "In 16 polar cells VASP, along our DFT code's patterns of shifts, differed on average by 2.9% in the ions' part of ε33, 3.7% in e33 and 0.6% in C33.", "In 3 doped hafnias, the standard deviation between two or three quasi-random arrangements was 0 to 2% in the monoclinic phase's mean static permittivity, 1 to 5% in the polar one's, 18 to 39% in the tetragonal one's and 7 to 43% in e33.", "In 5 doped zirconias, the standard deviation between two or three quasi-random arrangements was 0 to 1% in the monoclinic phase's mean static permittivity, 1 to 10% in the polar one's, 2 to 7% in the tetragonal one's and 3 to 32% in e33."], "doubts": ["Some of these results are doubtful; see the notes after them."], "phases": {"polar orthorhombic (Pca2₁)": {"mean_static_permittivity": {"r²SCAN+rVV10": 24.0, "r²SCAN": 25.0, "PBEsol": 25.7, "LDA": 24.4, "HSE06": 24.4}, "static_permittivity_11_22_33": {"r²SCAN+rVV10": [20.8, 25.8, 25.6], "r²SCAN": [21.4, 26.9, 26.7], "PBEsol": [22.1, 27.7, 27.4], "LDA": [20.9, 26.2, 26.2], "HSE06": [20.6, 25.9, 26.8]}, "mean_optical_permittivity": {"r²SCAN+rVV10": 4.78, "r²SCAN": 4.76, "PBEsol": 5.2, "LDA": 5.21, "HSE06": 4.44}, "e33_C_per_m2": {"r²SCAN+rVV10": -1.11, "r²SCAN": -1.01, "PBEsol": -1.05, "LDA": -1.26, "HSE06": -1.04}, "e31_C_per_m2": {"r²SCAN+rVV10": -0.95, "r²SCAN": -1.29, "PBEsol": -0.88, "LDA": -0.43, "HSE06": -1.42}, "e32_C_per_m2": {"r²SCAN+rVV10": -1.34, "r²SCAN": -1.42, "PBEsol": -1.37, "LDA": -1.33, "HSE06": -1.49}, "e15_C_per_m2": {"r²SCAN+rVV10": 0.05, "r²SCAN": 0.0, "PBEsol": 0.07, "LDA": 0.16, "HSE06": -0.01}, "e24_C_per_m2": {"r²SCAN+rVV10": 0.74, "r²SCAN": 0.75, "PBEsol": 0.78, "LDA": 0.8, "HSE06": 0.69}, "d33_pm_per_V": {"r²SCAN+rVV10": -2.0, "r²SCAN": -1.3, "PBEsol": -1.9, "LDA": -3.0, "HSE06": -1.4}, "d31_pm_per_V": {"r²SCAN+rVV10": -0.9, "r²SCAN": -2.5, "PBEsol": -0.7, "LDA": 1.4, "HSE06": -3.1}, "d32_pm_per_V": {"r²SCAN+rVV10": -2.6, "r²SCAN": -2.6, "PBEsol": -3.0, "LDA": -3.2, "HSE06": -2.6}, "d15_pm_per_V": {"r²SCAN+rVV10": 0.8, "r²SCAN": 0.2, "PBEsol": 1.3, "LDA": 2.2, "HSE06": 0.1}, "d24_pm_per_V": {"r²SCAN+rVV10": 9.7, "r²SCAN": 10.3, "PBEsol": 11.2, "LDA": 10.7, "HSE06": 9.6}, "d33f_pm_per_V": {"r²SCAN+rVV10": -3.29, "r²SCAN": -3.08, "PBEsol": -3.27, "LDA": -3.71, "HSE06": -3.2}, "C11_C22_C33_GPa": {"r²SCAN+rVV10": [335, 352, 347], "r²SCAN": [313, 348, 344], "PBEsol": [320, 337, 334], "LDA": [345, 350, 350], "HSE06": [304, 355, 348]}, "C23_C13_C12_GPa": {"r²SCAN+rVV10": [127, 116, 132], "r²SCAN": [124, 106, 120], "PBEsol": [124, 114, 127], "LDA": [130, 130, 140], "HSE06": [123, 99, 114]}, "C44_C55_C66_GPa": {"r²SCAN+rVV10": [80, 70, 105], "r²SCAN": [78, 63, 100], "PBEsol": [73, 64, 99], "LDA": [78, 73, 107], "HSE06": [79, 59, 99]}, "Hill_bulk_and_shear_moduli_GPa": {"r²SCAN+rVV10": [198, 93], "r²SCAN": [189, 89], "PBEsol": [191, 87], "LDA": [205, 93], "HSE06": [185, 89]}, "gap_eV": {"r²SCAN+rVV10": 4.31, "r²SCAN": 4.33, "PBEsol": 3.81, "LDA": 3.8, "HSE06": 5.49}, "lattice_constants_A": {"r²SCAN+rVV10": [5.273, 5.074, 5.131], "r²SCAN": [5.29, 5.087, 5.146], "PBEsol": [5.263, 5.068, 5.123], "LDA": [5.214, 5.03, 5.081], "HSE06": [5.281, 5.082, 5.14]}, "what_explains_them_in_r²SCAN+rVV10": {"volume_per_cation_site_A3": 34.32, "density_g_per_cm3": 7.834, "by_element": {"La": {"coordination": 6.9, "bond_A": 2.395, "bader_charge_e": 2.15, "mean_born_charge_e": 4.3, "shift_against_O_pm_per_MV_per_cm": 1.03, "shift_against_O_pm_per_percent_of_strain": -1.74}, "Hf": {"coordination": 6.5, "bond_A": 2.126, "bader_charge_e": 2.72, "mean_born_charge_e": 5.2, "shift_against_O_pm_per_MV_per_cm": 0.89, "shift_against_O_pm_per_percent_of_strain": -0.84}, "Zr": {"coordination": 6.6, "bond_A": 2.144, "bader_charge_e": 2.69, "mean_born_charge_e": 5.31, "shift_against_O_pm_per_MV_per_cm": 0.91, "shift_against_O_pm_per_percent_of_strain": -0.68}, "Si": {"coordination": 4.0, "bond_A": 1.66, "bader_charge_e": 3.28, "mean_born_charge_e": 3.61, "shift_against_O_pm_per_MV_per_cm": 0.22, "shift_against_O_pm_per_percent_of_strain": -2.57}, "O": {"coordination": 3.1, "bond_A": 2.109, "bader_charge_e": -1.37, "mean_born_charge_e": -2.62}}, "largest_shear_stress_that_the_held_shape_leaves_GPa": 1.7, "anions'_mean_polar_shift_A": 0.236, "vacancies'_and_guest_anions'_sites": [{"what": "anion vacancy", "bonded_sites": ["Hf", "Si", "Zr"], "nearest_dopant_A": 2.0}], "effective_polar_frequency_per_cm": 293, "ions'_part_of_the_permittivity_33": {"linear": 20.9, "between fields of ±1 MV/cm": 20.9}, "with_the_ions_clamped": {"e33_C_per_m2": 0.53, "C33_GPa": 420}, "ions'_part_of_e33_C_per_m2": {"linear": -1.63, "between strains of ±0.5%": -1.64}}}, "tetragonal (P4₂/nmc)": {"mean_static_permittivity": {"r²SCAN+rVV10": 40.1, "r²SCAN": 41.3, "PBEsol": 40.7, "LDA": 34.6, "HSE06": 35.8}, "static_permittivity's_principal_values": {"r²SCAN+rVV10": [23.0, 41.1, 56.2], "r²SCAN": [22.4, 45.3, 56.1], "PBEsol": [24.3, 43.3, 54.4], "LDA": [24.2, 38.0, 41.4], "HSE06": [22.4, 41.4, 43.5]}, "mean_optical_permittivity": {"r²SCAN+rVV10": 4.84, "r²SCAN": 4.81, "PBEsol": 5.27, "LDA": 5.29, "HSE06": 4.5}, "Hill_bulk_and_shear_moduli_GPa": {"r²SCAN+rVV10": [199, 62]}, "gap_eV": {"r²SCAN+rVV10": 4.59, "r²SCAN": 4.57, "PBEsol": 4.08, "LDA": 4.11, "HSE06": 5.75}, "lattice_constants_A": {"r²SCAN+rVV10": [5.108, 5.183, 5.104], "r²SCAN": [5.119, 5.206, 5.12], "PBEsol": [5.101, 5.168, 5.096], "LDA": [5.061, 5.113, 5.056], "HSE06": [5.113, 5.191, 5.114]}, "share_of_Hf_and_Zr_with_eight_bonds_of_those_that_vacancies_allow": {"r²SCAN+rVV10": 0.79, "r²SCAN": 0.75, "PBEsol": 0.75, "LDA": 0.87, "HSE06": 0.67}, "what_explains_them_in_r²SCAN+rVV10": {"volume_per_cation_site_A3": 33.78, "density_g_per_cm3": 7.96, "by_element": {"La": {"coordination": 7.8, "bond_A": 2.429, "bader_charge_e": 2.16, "mean_born_charge_e": 4.25, "shift_against_O_pm_per_MV_per_cm": 1.44}, "Hf": {"coordination": 6.7, "bond_A": 2.14, "bader_charge_e": 2.73, "mean_born_charge_e": 5.26, "shift_against_O_pm_per_MV_per_cm": 1.67}, "Zr": {"coordination": 6.5, "bond_A": 2.143, "bader_charge_e": 2.69, "mean_born_charge_e": 5.35, "shift_against_O_pm_per_MV_per_cm": 2.05}, "Si": {"coordination": 4.0, "bond_A": 1.668, "bader_charge_e": 3.31, "mean_born_charge_e": 3.77, "shift_against_O_pm_per_MV_per_cm": 0.06}, "O": {"coordination": 3.2, "bond_A": 2.118, "bader_charge_e": -1.37, "mean_born_charge_e": -2.64}}, "largest_shear_stress_that_the_held_shape_leaves_GPa": 0.8, "anions'_mean_tetragonal_shift_along_a_b_c_A": [0.1, 0.24, 0.09], "vacancies'_and_guest_anions'_sites": [{"what": "anion vacancy", "bonded_sites": ["Hf", "Hf", "Hf", "Hf"], "nearest_dopant_A": 4.3}], "effective_polar_frequency_per_cm": 217, "ions'_part_of_the_permittivity_33": {"linear": 44.0, "between fields of ±1 MV/cm": 44.3}}}, "monoclinic (P2₁/c)": {"mean_static_permittivity": {"r²SCAN+rVV10": 20.2, "r²SCAN": 19.9, "PBEsol": 20.2, "LDA": 20.6, "HSE06": 19.0}, "static_permittivity's_principal_values": {"r²SCAN+rVV10": [16.9, 20.5, 23.2], "r²SCAN": [16.6, 20.3, 22.7], "PBEsol": [16.9, 20.6, 23.0], "LDA": [16.5, 20.6, 24.8], "HSE06": [16.1, 19.5, 21.5]}, "mean_optical_permittivity": {"r²SCAN+rVV10": 4.62, "r²SCAN": 4.58, "PBEsol": 5.0, "LDA": 5.04, "HSE06": 4.28}, "Hill_bulk_and_shear_moduli_GPa": {"r²SCAN+rVV10": [177, 80]}, "gap_eV": {"r²SCAN+rVV10": 4.41, "r²SCAN": 4.45, "PBEsol": 3.83, "LDA": 3.78, "HSE06": 5.61}, "lattice_constants_A": {"r²SCAN+rVV10": [5.355, 5.172, 5.184], "r²SCAN": [5.374, 5.192, 5.206], "PBEsol": [5.327, 5.167, 5.214], "LDA": [5.255, 5.118, 5.18], "HSE06": [5.364, 5.191, 5.2]}, "what_explains_them_in_r²SCAN+rVV10": {"angles_deg": [90.0, 90.0, 98.7], "volume_per_cation_site_A3": 35.48, "density_g_per_cm3": 7.579, "by_element": {"La": {"coordination": 6.4, "bond_A": 2.369, "bader_charge_e": 2.15, "mean_born_charge_e": 4.26, "shift_against_O_pm_per_MV_per_cm": 0.65}, "Hf": {"coordination": 6.4, "bond_A": 2.116, "bader_charge_e": 2.72, "mean_born_charge_e": 5.14, "shift_against_O_pm_per_MV_per_cm": 0.63}, "Zr": {"coordination": 6.5, "bond_A": 2.137, "bader_charge_e": 2.68, "mean_born_charge_e": 5.24, "shift_against_O_pm_per_MV_per_cm": 0.68}, "Si": {"coordination": 4.0, "bond_A": 1.673, "bader_charge_e": 3.29, "mean_born_charge_e": 3.87, "shift_against_O_pm_per_MV_per_cm": 0.1}, "O": {"coordination": 3.1, "bond_A": 2.105, "bader_charge_e": -1.36, "mean_born_charge_e": -2.58}}, "largest_shear_stress_that_the_held_shape_leaves_GPa": 2.7, "vacancies'_and_guest_anions'_sites": [{"what": "anion vacancy", "bonded_sites": ["Hf", "Si", "Zr"], "nearest_dopant_A": 2.1}], "effective_polar_frequency_per_cm": 320, "ions'_part_of_the_permittivity_33": {"linear": 15.8, "between fields of ±1 MV/cm": 15.9}}}}, "changes": {"from": "Hf0.5Zr0.5O2, stress-free", "the polar phase's mean static permittivity": {"r²SCAN+rVV10": 1.1, "r²SCAN": 1.4, "PBEsol": 1.5, "LDA": 1.7, "HSE06": 1.7, "methods_agree_on_the_sign": "yes"}, "the polar phase's e33, in C/m²": {"r²SCAN+rVV10": 0.41, "r²SCAN": 0.36, "PBEsol": 0.39, "LDA": 0.35, "HSE06": 0.31, "methods_agree_on_the_sign": "yes"}, "the polar phase's d33 with its plane clamped, in pm/V": {"r²SCAN+rVV10": 0.59, "r²SCAN": 0.4, "PBEsol": 0.55, "LDA": 0.45, "HSE06": 0.12, "methods_agree_on_the_sign": "yes"}, "the tetragonal phase's mean static permittivity": {"r²SCAN+rVV10": -20.1, "r²SCAN": -36.0, "PBEsol": -22.7, "LDA": -11.6, "HSE06": -27.1, "methods_agree_on_the_sign": "yes"}, "the monoclinic phase's mean static permittivity": {"r²SCAN+rVV10": 1.7, "r²SCAN": 1.1, "PBEsol": 0.8, "LDA": 2.1, "HSE06": 0.9, "methods_agree_on_the_sign": "yes"}}, "r²SCAN+rVV10_structure_of_the_polar_phase": {"cell_A": [[10.546, 0.0, 0.0], [0.0, 10.148, 0.0], [0.0, 0.0, 10.261]], "fractional_positions": {"La": "0.9890 0.0014 0.9961; 0.4997 0.5071 0.5065", "Hf": "0.9824 0.9913 0.5036; 0.0151 0.7576 0.2502; 0.9994 0.4949 0.4846; 0.0186 0.2555 0.7511; 0.7297 0.7678 0.5015; 0.7364 0.2512 0.4991; 0.4950 0.7662 0.7501; 0.5127 0.7613 0.2465; 0.4832 0.4887 0.0061; 0.5145 0.2568 0.7602; 0.2650 0.9889 0.2515; 0.2259 0.7489 0.9981; 0.2285 0.7625 0.5010; 0.2335 0.2631 0.0078", "Zr": "0.0074 0.7517 0.7480; 0.9780 0.4779 0.0043; 0.0181 0.2546 0.2586; 0.7611 0.9861 0.7489; 0.7642 0.9911 0.2550; 0.7384 0.7585 0.0156; 0.7647 0.4875 0.2575; 0.7305 0.2620 0.0014; 0.4813 0.9925 0.0023; 0.4830 0.0013 0.5018; 0.5143 0.2570 0.2536; 0.2580 0.9905 0.7536; 0.2658 0.4872 0.7551; 0.2662 0.4914 0.2504; 0.2404 0.2583 0.5026", "Si": "0.7999 0.4888 0.6773", "O": "0.8547 0.8375 0.8691; 0.8756 0.8483 0.6220; 0.8670 0.8526 0.3779; 0.8732 0.8442 0.1348; 0.8699 0.5750 0.7919; 0.8175 0.5797 0.5441; 0.9336 0.5872 0.3136; 0.8121 0.5831 0.0679; 0.8826 0.3232 0.8876; 0.8998 0.3702 0.6274; 0.8716 0.3529 0.3829; 0.8817 0.3572 0.1352; 0.9289 0.0804 0.7842; 0.8122 0.0840 0.5622; 0.9332 0.0870 0.3251; 0.8040 0.0984 0.0879; 0.6111 0.8630 0.8763; 0.6236 0.9100 0.6230; 0.6125 0.8871 0.3790; 0.6316 0.8945 0.1283; 0.6079 0.6666 0.6274; 0.6706 0.6513 0.3378; 0.5703 0.6564 0.0735; 0.6009 0.3787 0.8909; 0.6717 0.3966 0.6521; 0.6290 0.3808 0.3754; 0.6302 0.3944 0.1326; 0.6750 0.1432 0.8326; 0.5653 0.1749 0.5751; 0.6759 0.1486 0.3346; 0.5594 0.1564 0.0790; 0.3549 0.8562 0.8768; 0.3791 0.8623 0.6243; 0.3624 0.8547 0.3768; 0.3859 0.8558 0.1244; 0.4375 0.5945 0.8308; 0.3152 0.6123 0.5942; 0.4235 0.5983 0.3044; 0.3125 0.5876 0.0668; 0.3617 0.3556 0.8805; 0.3837 0.3517 0.6371; 0.3660 0.3534 0.3730; 0.3806 0.3539 0.1272; 0.4280 0.0893 0.8238; 0.3158 0.0908 0.5768; 0.4308 0.0881 0.3234; 0.3131 0.0882 0.0734; 0.1180 0.8755 0.8642; 0.1255 0.8915 0.6247; 0.1125 0.8938 0.3765; 0.1431 0.8764 0.1334; 0.1587 0.6404 0.8283; 0.0615 0.6581 0.5738; 0.1734 0.6512 0.3355; 0.0567 0.6575 0.0683; 0.1159 0.3894 0.8761; 0.1402 0.3939 0.6242; 0.1224 0.3898 0.3742; 0.1306 0.4044 0.1256; 0.1714 0.1491 0.8382; 0.0670 0.1604 0.5696; 0.1846 0.1532 0.3279; 0.0769 0.1755 0.0900"}}, "notes_on_the_results": {"doubts": ["In r²SCAN+rVV10, r²SCAN, PBEsol and HSE06 the tetragonal cell has distorted with the cell's own period, and only 67 to 79% of the Hf and Zr that could have eight bonds keep them. That can halve its permittivity."]}, "run_times": ["one phase's search with PET-MAD, and its r²SCAN+rVV10 relaxations in our DFT code, 6 runs (95 atoms): 508 to 2,714 s each on 8 vCPUs (AMD EPYC, Intel Xeon).", "r²SCAN+rVV10 relaxations and responses to fields and strains, for 3 phases, in our DFT code (95 atoms): 5,998 s on 16 vCPUs (Intel Xeon).", "the phases relaxed again in r²SCAN, in our DFT code, with steps from PET-MAD (95 atoms): 326 s on 8 vCPUs (AMD EPYC).", "r²SCAN relaxations and responses to fields and strains, for 3 phases, in our DFT code (95 atoms): 1,974 s on 16 vCPUs (AMD EPYC).", "the phases relaxed again in PBEsol, in our DFT code, with steps from PET-MAD (95 atoms): 244 s on 8 vCPUs (AMD EPYC).", "PBEsol relaxations and responses to fields and strains, for 3 phases, in our DFT code (95 atoms): 1,956 s on 16 vCPUs (AMD EPYC).", "the phases relaxed again in LDA, in our DFT code, with steps from PET-MAD (95 atoms): 276 s on 8 vCPUs (AMD EPYC).", "LDA relaxations and responses to fields and strains, for 3 phases, in our DFT code (95 atoms): 1,121 s on 16 vCPUs (AMD EPYC).", "HSE06 relaxations and responses to fields and strains, for 3 phases, in our DFT code (95 atoms): 501 s on one H200."]}